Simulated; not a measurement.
{"formula": "ScMgGaSn", "space_group": "Pmmm", "property": "electric field gradients and quadrupole couplings", "method": {"name": "r²SCAN", "program": "dft", "known_error": "In our tests on 74 crystals, 83 quadrupole couplings of various elements lay typically 10% from the measured ones, and within 25% four times in five, though small ones can be far off."}, "notes": ["The gradients are for atoms at rest. Vzz is the tensor's principal value of largest size. A coupling is the size of eQVzz/h, for the isotope's tabulated quadrupole moment Q (Stone, IAEA, INDC(NDS)-0833, 2021).", "Spin–orbit coupling is left out, which can move the gradients at and beside Sn. In our tests it moved some heavy elements' by next to nothing, and Bi's in Bi₂Se₃ by over half."], "caution": "Some of these results are doubtful; see the notes after them.", "structure": {"cell": {"a": 4.171, "b": 4.385, "c": 4.43}, "sites": [["Sc", "1a", 0, 0, 0], ["Mg", "1g", 0, 0.5, 0.5], ["Ga", "1f", 0.5, 0.5, 0], ["Sn", "1d", 0.5, 0, 0.5]], "relaxed_in": "r²SCAN", "starting_structure": "a calculated one from the Alexandria database"}, "values": {"sites": {"Sc": {"Vzz_1e21_V_per_m2": 0.46, "asymmetry": 0.44, "isotope": "45Sc", "quadrupole_coupling_size_MHz": 2.46, "highest_NQR_line_MHz": 0.517}, "Mg": {"Vzz_1e21_V_per_m2": 0.63, "asymmetry": 0.15, "isotope": "25Mg", "quadrupole_coupling_size_MHz": 3.04, "highest_NQR_line_MHz": 0.909}, "Ga": {"Vzz_1e21_V_per_m2": -8.32, "asymmetry": 0.65, "Vzz_axis": "along a", "isotope": "69Ga", "quadrupole_coupling_size_MHz": 34.4, "highest_NQR_line_MHz": 18.4}, "Sn": {"Vzz_1e21_V_per_m2": 13.9, "asymmetry": 0.95}}}, "ground_state": {"method": "r²SCAN", "program": "dft", "energy_above_hull_meV_per_atom": 72, "magnetic_order": "none"}, "notes_on_the_results": {"notes": ["By Löwdin's projections, Ga's p orbital along the axis of Vzz holds 1.11 electrons, and the two across it 0.75 each on average. These counts move charge from anions to cations, so they compare only between sites with like neighbours, and to about 0.03 electron. In our tests such counts followed large changes of a gradient, but not always those of about 10%.", "At Sc, Mg and Sn, a coarser mesh of k-points may change the gradient by up to a quarter, or by 0.04 × 10²¹ V/m² where it is small.", "Where the asymmetry is near 1, Vzz's sign and axis say little."]}, "run_times": {"this_property": ["r²SCAN single point with electric field gradients, 2 runs (4 atoms): 12 s (4,732 k-points) and 18 s (12,312 k-points) on 16 vCPUs (AMD EPYC).", "r²SCAN single point (4 atoms, 2,640 k-points): 34 s on 4 vCPUs (AMD EPYC).", "Together these used 10 vCPU-minutes."]}}